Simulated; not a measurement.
{"formula": "Na4ScNp3N8", "space_group": "C2/m", "property": "Mössbauer parameters", "of": {"nucleus": "237Np"}, "method": {"name": "r²SCAN", "program": "dft", "known_error": "In our tests its isomer shifts missed 6 measured ones by 6 mm/s on average, of a range of 92."}, "notes": ["The parameters are for atoms at rest. They are calculated with harder PAW data than usual. Velocities are for the γ ray of 59.54 keV. The coupling is eQVzz, for the ground level's tabulated quadrupole moment Q of +3886 mb (Stone, IAEA, INDC(NDS)-0833, 2021). A site's number counts its element's sites in the structure's order.", "The isomer shift is against NpAl₂, from the density at the nucleus by a straight line that is fitted to the measured shifts of 6 sites. So few sites, of which only one is in a metal, make the known error itself unsure. The one of Np(VI) was missed by 16 mm/s when it was left out of the fit. We haven't compared this nucleus's calculated couplings with measured ones.", "Spin–orbit coupling is left out, which can move the gradients at and beside Np. In our tests it moved some heavy elements' by next to nothing, and Bi's in Bi₂Se₃ by over half.", "The gradients are those of the magnetic state, whose order, uneven filling of the orbitals or slight distortion can give a site a gradient or an asymmetry that the structure's symmetry forbids.", "The remaining notes are on the crystal's structure and ground state.", "A partly filled 5f shell has several states in r²SCAN, and a calculation can end in one that is up to 0.1 eV per atom above the lowest, with another gap and another ranking of the magnetic orders. In our tests, r²SCAN's volumes for metals with moments on uranium, plutonium or americium ran from 6% too small to 15% too large. An order of the 5f electrons can distort a crystal far more here than it really does: in our tests it strained a cubic one by 3.5%.", "The ground state's moments on neptunium are the spins alone, without the orbital moments that spin–orbit coupling brings. The real moments on neptunium, and their order, may be quite different, and in many such metals they vanish.", "DFT can miss strong correlation in the 5f bands of neptunium, so the real states at the Fermi level may be quite different.", "The ground state's two gaps alone don't show whether spin–orbit coupling has inverted the bands.", "r²SCAN can give a metal moments that are too large, or that the real one lacks, and can choose the wrong order."], "caution": "The crystal's structure or ground state is in some doubt; see the notes after the results.", "structure": {"cell": {"a": 11.655, "b": 6.89, "c": 6.896, "beta": 125.76}, "sites": [["Na", "2a", 0, 0, 0], ["Na", "2b", 0, 0.5, 0], ["Na", "4e", 0.25, 0.25, 0], ["Sc", "2c", 0, 0, 0.5], ["Np", "2d", 0, 0.5, 0.5], ["Np", "4f", 0.25, 0.25, 0.5], ["N", "4i", 0.2343, 0, 0.6835], ["N", "4i", 0.2835, 0, 0.3082], ["N", "8j", 0.0284, 0.2562, 0.3159]], "relaxed_in": "r²SCAN", "starting_structure": "a calculated one from the Alexandria database"}, "values": {"sites": {"Np1": {"isomer_shift_mm_per_s": -47, "quadrupole_coupling_mm_per_s": null}, "Np2": {"isomer_shift_mm_per_s": -38, "quadrupole_coupling_mm_per_s": null}}, "mean_isomer_shift_mm_per_s": -41}, "ground_state": {"method": "r²SCAN", "program": "dft", "energy_above_hull_meV_per_atom": 8, "magnetic_order": "ferrimagnetic", "kind_of_order_is_decided_in_this_method": false}, "notes_on_the_results": {"notes": ["At Np1 the calculation gives a quadrupole coupling eQVzz of +135.48 mm/s, from Vzz = +69.2 at 49° to its shortest bond (to N) and η = 0.02, with Vzz in 10²¹ V/m².", "At Np2 the calculation gives a quadrupole coupling eQVzz of +146.58 mm/s, from Vzz = +74.9 at 53° to its shortest bond (to N) and η = 0.28, with Vzz in 10²¹ V/m².", "No quadrupole coupling is given as a value, since the f shell may be partly filled, and this calculation can't be relied on for which of its orbitals are filled.", "No hyperfine field is given, since at Np it usually comes mostly from the 5f electrons' orbital moment, which needs spin–orbit coupling.", "The remaining notes are on the crystal's structure and ground state.", "The crystal's relaxation began in space group R-3m with 16 atoms in the primitive cell, and didn't keep that symmetry.", "The magnetic order is undecided, since the lowest states are too close to rank with confidence.", "The ground state's bands, in r²SCAN, touch or overlap only slightly, and that functional can close a real gap."]}, "run_times": {"this_property": ["r²SCAN single point with electric field gradients, 2 runs (16 atoms, spin-polarised, 800 eV cutoff): 6.3 min (384 k-points) and 14 min (900 k-points) on 16 vCPUs (Intel Xeon)."]}}